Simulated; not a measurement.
{"formula": "MgAu5Ga", "space_group": "P4/mmm", "property": "band gap", "method": {"name": "HSE06, without phonons or spin–orbit coupling", "program": "dft", "known_error": "In our tests HSE06 closed several narrow gaps, of up to 0.3 eV, and an optical one of 0.75 eV. A zero can also be false where the real crystal has a lower symmetry."}, "structure": {"cell": {"a": 4.231, "c": 7.003}, "sites": [["Mg", "1a", 0, 0, 0], ["Au", "1c", 0.5, 0.5, 0], ["Au", "4i", 0, 0.5, 0.2812], ["Ga", "1d", 0.5, 0.5, 0.5]], "relaxed_in": "r²SCAN", "starting_structure": "a calculated one from the Alexandria database"}, "values": {"band_gap_eV": 0.0, "band_gap_with_spin_orbit_eV": null}, "ground_state": {"method": "r²SCAN", "program": "dft", "energy_above_hull_meV_per_atom": 21, "band_gap_eV": 0.0, "band_gap_with_spin_orbit_eV": 0.0, "magnetic_order": "none"}, "notes_on_the_results": {"notes": ["HSE06 with spin–orbit coupling wasn't run, since so plain a metal would have no gap with it either."]}, "run_times": {"this_property": ["HSE06 single point with band energies (7 atoms, 128 k-points, bands at 4 k-points): 19 s on 16 vCPUs (AMD EPYC)."]}}